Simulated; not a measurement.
{"formula": "CdP4", "space_group": "P2_1/c", "property": "an insulator's gap by self-consistent GW, with excitons in the screening", "method": {"name": "QSGW with the vertex, starting from the crystal as relaxed in r²SCAN", "program": "VASP 6.6.1; our DFT code", "as_run": ["QSGW with the vertex, by VASP on top of our DFT code's G₀W₀, on the structure that r²SCAN relaxed in our DFT code, without spin–orbit coupling or phonons. Starting from HSE06, the levels and orbitals are iterated in both G and the screening, first plainly and then with the attraction between electrons and holes in the screening."], "by_quantity": ["band gap, least direct gap: QSGW with the vertex"], "in_general": "Quasiparticle self-consistent GW, with a vertex that adds the attraction between electrons and holes to its screening, and so removes most of plain QSGW's excess. A like method missed measured gaps by 0.3 eV on average over 101 crystals (Großmann and colleagues, 2025). Spin–orbit coupling and phonons, which both narrow gaps, are left out. Our DFT code calculates the first step and VASP the further cycles. Our own scripts extrapolate the first step in plane waves and k-points, add the cycles' change, corrected for their coarse mesh, and interpolate onto denser bands.", "caveats": ["The vertex's step is from 8 k-points, with 32 filled bands and 39 empty ones. The numerical error is about ±0.12 eV, its largest part from the vertex's bands and cycles."]}, "notes": ["QSGW with the vertex, by VASP on top of our DFT code's G₀W₀, on the structure that r²SCAN relaxed in our DFT code, without spin–orbit coupling or phonons. Starting from HSE06, the levels and orbitals are iterated in both G and the screening, first plainly and then with the attraction between electrons and holes in the screening.", "The attraction between electrons and holes makes the electrons screen more strongly, and that is what narrows the gap."], "structure": {"cell": {"a": 5.29, "b": 5.176, "c": 7.662, "beta": 99.48}, "sites": [["Cd", "2a", 0, 0, 0], ["P", "4e", 0.2622, 0.2104, 0.7517], ["P", "4e", 0.3995, 0.602, 0.1002]], "relaxed_in": "r²SCAN", "starting_structure": "a measured one from the Crystallography Open Database"}, "values": {"band_gap_by_QSGW_with_the_vertex_in_eV": 1.09, "least_direct_gap_by_QSGW_with_the_vertex_in_eV": 1.25}, "notes_on_the_results": {"notes": ["Band gap by QSGW with the vertex: 1.09 eV, indirect, from Γ to a point near k = (0.11, 0, −0.18). At their nearest, the two edges' k-points lie 0.18 Å⁻¹ apart. The least direct gap is 1.25 eV, at a point near k = (0.04, 0, −0.04). Here k is in the reciprocal axes of the conventional cell.", "Between the two edge states HSE06 gives a gap of 1.03 eV, one step of GW from it gives 1.18, QSGW gives 1.22 and QSGW with the vertex gives 1.09."], "on_the_method": {"uncertainty_of_the_calculation": {"band gap": "0.12 eV"}}}, "run_times": {"this_calculation": ["Our DFT code, G₀W₀@HSE06 quasiparticle energies with their ground state (10 atoms, 36 k-points, 510 bands, 100 eV screening cutoff): 7.7 min on 16 vCPUs (Intel Xeon).", "Our DFT code, G₀W₀@HSE06 quasiparticle energies with their ground state (10 atoms, 72 k-points, 510 bands, 100 eV screening cutoff): 35 min on 60 vCPUs (AMD EPYC).", "Our DFT code, G₀W₀@r²SCAN quasiparticle energies with their ground state, 3 runs (10 atoms, 4 k-points): from 31 s (510 bands, 100 eV screening cutoff) to 2.0 min (1,036 bands, 165 eV screening cutoff) on 4 vCPUs, summing to 3.5 min.", "Our DFT code, G₀W₀@r²SCAN quasiparticle energies with their ground state (10 atoms, 4 k-points, 2,010 bands, 260 eV screening cutoff): 5.3 min on 16 vCPUs (Intel Xeon).", "Our DFT code, r²SCAN single point with band energies, 2 runs (10 atoms, 108 k-points): 6 s (bands at 1 k-point) and 12 s (bands at 35 k-points) on 4 vCPUs (Intel Xeon)."]}}